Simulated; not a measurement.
{"formula": "Mg3Ni4As4", "space_group": "Immm", "property": "optical response and colour of a metal", "method": {"name": "r²SCAN", "program": "dft", "known_error": "In our tests on 21 metals, its reflectance near 633 nm missed the measured one by 4 percentage points in the median, but by 19 to 28 in copper, TiN and AuAl₂, and in an earlier test by 38 in VN."}, "notes": ["The spectrum is that of independent particles, without local fields or spin–orbit coupling. The free electrons' damping isn't calculated, but taken as 0.1 eV. The transitions between bands are smeared by 0.1 eV, and their lifetimes, which would smooth peaks and dips, are left out.", "A reflectance is a flat surface's at normal incidence, and the colour is that of its mirror reflection in daylight. They and ε are means over polarisations. The film is free-standing and has that mean ε, and the sunlight is AM1.5G. The sphere is far smaller than the wavelength, and a value for a range is a mean over photon energy. The dip is the lowest clear local minimum from 390 to 750 nm, and its place is only rough.", "The lowest plasmon is taken as the first energy at which ε₁ rises through zero with an ε₂ under 2, or under 5 if that zero is sharp. The strongest peak of energy loss can lie far higher. Over 8 eV ε₁ often grazes zero, so the plasmon can be many eV wide, and another zero could have counted. Its energy hasn't been tested against measurement."], "values": {"unscreened_plasma_energy_of_free_electrons_eV": 3.64, "least_unscreened_plasma_energy_over_polarisations_eV": 2.63, "polarisation_of_plasmon_and_onset": "along a", "lowest_plasmon_eV": 17.96, "interband_onset_eV": null, "reflectance_percent": {"450 nm": 39, "550 nm": 43, "633 nm": 43, "650 nm": 44}, "permittivity_at_633_nm": {"ε1": 3.5, "ε2": 15}, "dip_in_reflectance": {"wavelength_nm": 460, "reflectance_percent": 39}, "interband_ε2": {"0.5 eV": 27, "0.75 eV": 24, "1 eV": 18, "1.25 eV": 17, "1.5 eV": 19, "2 eV": 14, "3 eV": 14, "5 eV": 10}, "colour_CIELAB": {"L*": 71, "a*": 0, "b*": 3, "C*": 3}, "sunlight_absorbed_by_an_opaque_piece_percent": 51, "daylight_through_a_10_nm_film_percent": 31, "width_of_hyperbolic_range_eV": 0.0, "absorption_of_a_small_sphere_in_water_um2_per_um3": {"400 to 700 nm": 14, "700 to 1350 nm": 7.2}, "mean_interband_ε2_from_800_to_2500_nm": 20}, "structure": {"cell": {"a": 3.901, "b": 6.568, "c": 12.728}, "sites": [["Mg", "2a", 0, 0, 0], ["Mg", "4j", 0.5, 0, 0.3752], ["Ni", "8l", 0, 0.3023, 0.3222], ["As", "4h", 0, 0.2031, 0.5], ["As", "4i", 0, 0, 0.2218]], "relaxed_in": "r²SCAN", "starting_structure": "a calculated one from the Alexandria database"}, "ground_state": {"method": "r²SCAN", "program": "dft", "energy_above_hull_meV_per_atom": 62, "magnetic_order": "none"}, "notes_on_the_results": {"notes": ["The free electrons' plasma energy is 3.64 eV (4.2 along a, 2.6 along b and 3.8 along c). The plasmon is given for light polarised along a, where the crystal conducts best. That polarisation's ε₁ first rises through zero at 1.23 eV, but with an ε₂ of 9.4 that is too damped to count as a plasmon. The lowest zero that is sharp, or has little loss, is the plasmon at 17.96 eV.", "Up to 8 eV, the mean ε₂ of the transitions between bands has a local peak of 14 at 3.1 eV. For light polarised along a, the ε₂ of the transitions between bands is already over 1 at 0.3 eV, the lowest energy that is looked at, so no onset is given. A clear window, in which it stays under 1 just above the plasmon, is looked for only where the plasmon lies under 5 eV.", "At 633 nm, by axis, ε is 3.6 + 9.5i along a, 4.7 + 26i along b and 2.3 + 9.5i along c. Depending on the polarisation, it reflects 36% along a, 55% along b and 38% along c, a contrast of 19 points.", "The absorption of a small sphere of it in water has no strong, clear peak between 0.5 and 5 eV, but rises to 46 μm² per μm³ by 5 eV. The sphere's plasmon needs ε₁ near −3.5 and a small ε₂.", "From 3.19 eV to 4.97 eV, ε₁ is negative for one polarisation and positive for another, and that is the widest of several such stretches. But to count as hyperbolic it has to be larger in size than ε₂ in both, and no such range is 0.05 eV wide. Within that stretch it comes nearest at 4.08 eV, where ε is 2.4 + 9.6i along a, −2.2 + 9.5i along b and 1.8 + 11i along c."]}, "run_times": {"this_property": ["r²SCAN single point with independent-particle optics (11 atoms, 432 k-points, 154 bands, k·p interpolation between the k-points): 2.8 min on 4 vCPUs (Intel Xeon)."]}}